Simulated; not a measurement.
{"formula": "CsBiSnCl6", "space_group": "P312", "property": "electric field gradients and quadrupole couplings", "method": {"name": "r²SCAN+rVV10", "program": "dft", "known_error": "In our tests on 74 crystals, 83 quadrupole couplings of various elements lay typically 10% from the measured ones, and within 25% four times in five, though small ones can be far off."}, "notes": ["The gradients are for atoms at rest. Vzz is the tensor's principal value of largest size. A coupling is the size of eQVzz/h, for the isotope's tabulated quadrupole moment Q (Stone, IAEA, INDC(NDS)-0833, 2021, and for Bi arXiv:2503.19488). The gradients are calculated with harder PAW data than usual, which can change the gradients at elements other than Bi by about a tenth.", "Spin–orbit coupling is left out, which can move the gradients at and beside Bi and Sn. In our tests it moved some heavy elements' by next to nothing, and Bi's in Bi₂Se₃ by over half.", "The remaining notes are on the crystal's structure and ground state.", "Without spin–orbit coupling, the gap in r²SCAN+rVV10 of a compound of Pb, Bi or Po can be far wider than the real one, as it is in PbTe and Bi₂Te₃.", "With spin–orbit coupling a gap in r²SCAN+rVV10 is usually too narrow, so it needn't be nearer the real one than the gap without."], "caution": "Some of these results are doubtful; see the notes after them.", "values": {"sites": {"Cs": {"Vzz_1e21_V_per_m2": -0.94, "asymmetry": 0.0, "isotope": "133Cs", "quadrupole_coupling_size_MHz": 0.078, "highest_NQR_line_MHz": 0.017}, "Bi": {"Vzz_1e21_V_per_m2": -0.053, "asymmetry": 0.0, "Vzz_axis": "along c", "isotope": "209Bi", "quadrupole_coupling_size_MHz": 0.539, "highest_NQR_line_MHz": 0.09}, "Sn": {"Vzz_1e21_V_per_m2": 1.0, "asymmetry": 0.0}, "Cl": {"Vzz_1e21_V_per_m2": -6.97, "asymmetry": 0.98, "isotope": "35Cl", "quadrupole_coupling_size_MHz": 13.8, "highest_NQR_line_MHz": 7.91}}}, "structure": {"cell": {"a": 7.275, "c": 7.255}, "sites": [["Cs", "1a", 0, 0, 0], ["Bi", "1d", "1/3", "2/3", 0.5], ["Sn", "1f", "2/3", "1/3", 0.5], ["Cl", "6l", 0.0126, 0.3872, 0.2784]], "relaxed_in": "r²SCAN+rVV10", "starting_structure": "a calculated one from the Alexandria database"}, "ground_state": {"method": "r²SCAN+rVV10", "program": "dft", "energy_above_hull_meV_per_atom": 68, "magnetic_order": "none"}, "notes_on_the_results": {"notes": ["By Löwdin's projections, Bi's p orbital along the axis of Vzz holds 0.59 electrons, and the two across it 0.60 each on average. These counts move charge from anions to cations, so they compare only between sites with like neighbours, and to about 0.03 electron. In our tests an imbalance of under 0.2 electron followed the gradient poorly.", "Where the asymmetry is near 1, Vzz's sign and axis say little."]}, "run_times": {"this_property": ["r²SCAN+rVV10 single point with electric field gradients (9 atoms, 5×5×5 k-mesh, 800 eV cutoff): 1.7 min on 4 vCPUs (Intel Xeon).", "r²SCAN+rVV10 single point (9 atoms, 5×5×5 k-mesh): 55 s on 4 vCPUs (Intel Xeon).", "Together these used 11 vCPU-minutes."]}}